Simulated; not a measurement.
{"material": "amorphous Hf₀.₇Ga₀.₃O₁.₈₅ on SiGe₃", "family": "amorphous insulators on silicon, germanium and other cubic channels", "design": {"channel": "SiGe3", "host": "Hf", "guest": "Ga", "share": 0.3, "nitrogen": 0}, "what": "one periodic stack of amorphous Hf₀.₇Ga₀.₃O₁.₈₅ and SiGe₃(001), with two interfaces", "formula": "Ga14Hf32Ge64O101Si24", "method": "A stack is periodic, with two abrupt interfaces on SiGe₃(001), and has no native oxide, interlayer, hydrogen or fixed charge. The insulator has just enough extra anions to take the electrons of the faces' cut bonds. The channel is an unstrained, ordered cell of eight atoms, and not a random alloy. The insulator was melted and quenched between the faces by the learned potential PET-MAD, with every mass set to 25 u, under restraints that keep the channel whole, its back bonds free of anions, the anions apart and the film unpolarised. Then r²SCAN relaxed it for up to about eight steps at one k-point, with the channel's inner planes held, and lined up the two sides by the potentials at their atoms. The insulator's edges are medians over 6 cells of the glass alone, which PET-MAD quenched and r²SCAN relaxed. They are from PBE0 with 1/ε∞ of exact exchange, in one snapshot of PET-MAD's zero-point and 300 K vibrations. The channel's edges are HSE06's at r²SCAN's lattice, with the valence edge raised as spin–orbit coupling raises r²SCAN's. The code is our DFT code, but for the channel's lattice and spin–orbit shift and the glass's ε∞, which are VASP's.", "check_against_measurements": {"summary": "This method failed its check, against internal photoemission from one group on 12 channels and photoemission from seven groups on silicon. Between channels, a change in the insulator's conduction edge over the channel's valence edge was 0.68 eV off (root mean square), where 0.5 was allowed and predicting no change gives 0.70. A change of insulator was 0.69 eV off for electrons, against 0.64, and 0.87 for holes, against 0.92. Without silica, both were about twice as far off as predicting no change. Against internal photoemission, the conduction edges of insulators other than silica lay 0.5 eV too low on silicon, on average, and 0.5 eV too high on germanium. Barriers for holes were 0.7 eV too high on average, and Al₂O₃'s and HfO₂'s on silicon 0.9 to 2.3 eV too high. Nine of the alloy channels weren't compared, SiGe among them. The channel's gap, which the barrier for electrons subtracts, is unchecked, as are the density, the permittivity and the bonds.", "properties": {}}, "caveats": ["The potential feels no long-range field, and it sets where the ions near the interface end up, and so the interface's dipole. Melting eight pairs again in r²SCAN moved their mean barriers by up to 0.7 eV, and the standard errors leave that out.", "A stack has a gap if r²SCAN gives it over 0.3 eV at its one k-point. The others are averaged in, and the mean is unsound if they are the majority.", "By our own rule, a cell is partly crystallised if its cations' strongest Bragg peak is over half a perfect crystal's. Glassy ones have 0.15 to 0.4 of it, and some lie between.", "The hybrid's gaps of these glasses can miss those of real films by about 2 eV either way. Silica's is 9.9 eV against a measured 8.9 (Afanas'ev and Stesmans, 2000)."], "this_stack": {"electron_barrier_ev": 2.231, "hole_barrier_ev": 2.919, "r2scan_gap_at_one_k_point_ev": 0.151}, "mean_of_all_stacks": {"electron_barrier_ev": 1.971, "hole_barrier_ev": 3.18, "percent_with_a_gap": 90.0}, "partly_crystallised": false, "strongest_bragg_peak_of_the_cations": 0.223, "mean_atom_of_the_channel_faces": {"bonds_to_insulator_anions": 1.938, "bonds_to_insulator_cations": 0.0, "bonds_along_the_face": 0.0, "share_with_under_four_bonds": 0.062}, "largest_force_left_ev_angstrom": 0.295, "quench_ps": 14.1, "structure_from_learned_potential": {"lattice_angstrom": [[11.229, 0.0, 0.0], [0.0, 11.229, 0.0], [0.0, 0.0, 32.57]], "sites_fractional": [["Ge", 0.9774, 0.9744, 0.4259], ["Ge", 0.2723, 0.2625, 0.4375], ["Ge", 0.0292, 0.5251, 0.4354], ["Ge", 0.251, 0.7199, 0.4297], ["Ge", 0.5278, 0.0125, 0.4359], ["Ge", 0.7431, 0.2188, 0.4266], ["Ge", 0.5128, 0.445, 0.4421], ["Ge", 0.778, 0.7607, 0.4304], ["Ge", 0.3765, 0.1177, 0.3922], ["Ge", 0.3915, 0.598, 0.3922], ["Ge", 0.8727, 0.1091, 0.3813], ["Ge", 0.8853, 0.6208, 0.3872], ["Si", 0.1337, 0.3751, 0.3927], ["Si", 0.137, 0.8705, 0.3903], ["Si", 0.635, 0.3661, 0.3873], ["Si", 0.6301, 0.8719, 0.3903], ["Si", 0.2507, 0.9991, 0.3473], ["Si", 0.2518, 0.4948, 0.347], ["Si", 0.7406, 0.9909, 0.3431], ["Si", 0.7516, 0.499, 0.3465], ["Ge", 0.0046, 0.2532, 0.3474], ["Ge", 0.0071, 0.7539, 0.3454], ["Ge", 0.499, 0.2474, 0.3466], ["Ge", 0.5005, 0.7452, 0.3487], ["Ge", 0.1264, 0.1236, 0.3017], ["Ge", 0.3736, 0.3764, 0.3017], ["Ge", 0.1264, 0.6236, 0.3017], ["Ge", 0.3736, 0.8764, 0.3017], ["Ge", 0.6264, 0.1236, 0.3017], ["Ge", 0.8736, 0.3764, 0.3017], ["Ge", 0.6264, 0.6236, 0.3017], ["Ge", 0.8736, 0.8764, 0.3017], ["Ge", 0.0014, 0.9986, 0.2576], ["Ge", 0.2486, 0.2514, 0.2576], ["Ge", 0.0014, 0.4986, 0.2576], ["Ge", 0.2486, 0.7514, 0.2576], ["Ge", 0.5014, 0.9986, 0.2576], ["Ge", 0.7486, 0.2514, 0.2576], ["Ge", 0.5014, 0.4986, 0.2576], ["Ge", 0.7486, 0.7514, 0.2576], ["Ge", 0.3736, 0.1236, 0.2145], ["Ge", 0.3736, 0.6236, 0.2145], ["Ge", 0.8736, 0.1236, 0.2145], ["Ge", 0.8736, 0.6236, 0.2145], ["Si", 0.1264, 0.3764, 0.2145], ["Si", 0.1264, 0.8764, 0.2145], ["Si", 0.6264, 0.3764, 0.2145], ["Si", 0.6264, 0.8764, 0.2145], ["Si", 0.2486, 0.9986, 0.1724], ["Si", 0.2486, 0.4986, 0.1724], ["Si", 0.7486, 0.9986, 0.1724], ["Si", 0.7486, 0.4986, 0.1724], ["Ge", 0.0014, 0.2514, 0.1724], ["Ge", 0.0014, 0.7514, 0.1724], ["Ge", 0.5014, 0.2514, 0.1724], ["Ge", 0.5014, 0.7514, 0.1724], ["Ge", 0.1264, 0.1236, 0.1293], ["Ge", 0.3736, 0.3764, 0.1293], ["Ge", 0.1264, 0.6236, 0.1293], ["Ge", 0.3736, 0.8764, 0.1293], ["Ge", 0.6264, 0.1236, 0.1293], ["Ge", 0.8736, 0.3764, 0.1293], ["Ge", 0.6264, 0.6236, 0.1293], ["Ge", 0.8736, 0.8764, 0.1293], ["Ge", 0.9958, 0.003, 0.0827], ["Ge", 0.2445, 0.2566, 0.084], ["Ge", 0.9944, 0.5062, 0.0851], ["Ge", 0.248, 0.7535, 0.0865], ["Ge", 0.5002, 0.0026, 0.0862], ["Ge", 0.7528, 0.2468, 0.0857], ["Ge", 0.5007, 0.5005, 0.0844], ["Ge", 0.7484, 0.7557, 0.082], ["Ge", 0.374, 0.1263, 0.0434], ["Ge", 0.3733, 0.6306, 0.0436], ["Ge", 0.8732, 0.131, 0.037], ["Ge", 0.8745, 0.6293, 0.0374], ["Si", 0.1143, 0.3816, 0.0431], ["Si", 0.1293, 0.8795, 0.0435], ["Si", 0.6359, 0.3779, 0.0453], ["Si", 0.6258, 0.8914, 0.0413], ["Si", 0.2704, 0.9831, 0.0032], ["Si", 0.2266, 0.5231, 0.0062], ["Si", 0.7264, 0.025, 0.9945], ["Si", 0.7661, 0.478, 0.9999], ["Ge", 0.9898, 0.2726, 0.9909], ["Ge", 0.0313, 0.7413, 0.9954], ["Ge", 0.5234, 0.239, 0.003], ["Ge", 0.4821, 0.7791, 0.0014], ["O", 0.489, 0.964, 0.4848], ["Hf", 0.887, 0.136, 0.5173], ["Ga", 0.7283, 0.034, 0.7659], ["O", 0.9233, 0.4142, 0.8505], ["Ga", 0.8325, 0.5967, 0.5053], ["O", 0.1735, 0.6375, 0.6148], ["O", 0.503, 0.4375, 0.7384], ["O", 0.9189, 0.571, 0.7268], ["Hf", 0.1617, 0.7146, 0.887], ["O", 0.9242, 0.7068, 0.6451], ["O", 0.2428, 0.3637, 0.8872], ["O", 0.9178, 0.3667, 0.7708], ["O", 0.3015, 0.6117, 0.9026], ["O", 0.8045, 0.7102, 0.9123], ["Hf", 0.588, 0.2893, 0.7602], ["O", 0.2495, 0.0305, 0.7407], ["O", 0.2941, 0.4194, 0.6444], ["O", 0.1526, 0.5066, 0.5399], ["Hf", 0.2328, 0.2015, 0.7482], ["O", 0.8084, 0.4599, 0.5398], ["O", 0.9954, 0.0907, 0.4639], ["O", 0.2569, 0.1228, 0.8632], ["Hf", 0.3426, 0.8881, 0.5096], ["O", 0.2124, 0.9004, 0.8911], ["O", 0.6858, 0.3904, 0.8038], ["O", 0.6466, 0.9722, 0.7183], ["O", 0.9851, 0.027, 0.9036], ["O", 0.3909, 0.2398, 0.7799], ["Ga", 0.2649, 0.9685, 0.839], ["O", 0.6731, 0.7413, 0.6772], ["Ga", 0.147, 0.0712, 0.4947], ["O", 0.8138, 0.2229, 0.6704], ["O", 0.913, 0.7011, 0.5382], ["O", 0.1634, 0.2956, 0.7998], ["O", 0.8596, 0.9505, 0.6689], ["O", 0.3047, 0.448, 0.9745], ["O", 0.4813, 0.2893, 0.953], ["Hf", 0.9497, 0.5323, 0.6645], ["Hf", 0.9991, 0.4296, 0.5481], ["Hf", 0.2833, 0.5843, 0.6703], ["O", 0.2104, 0.7954, 0.7516], ["O", 0.6645, 0.6224, 0.7445], ["Hf", 0.0925, 0.6452, 0.7496], ["O", 0.4555, 0.6127, 0.6822], ["Hf", 0.064, 0.9511, 0.7545], ["O", 0.2624, 0.2536, 0.6918], ["O", 0.7149, 0.3962, 0.7213], ["Hf", 0.0977, 0.7859, 0.6438], ["O", 0.2202, 0.1914, 0.6034], ["O", 0.5274, 0.2132, 0.7069], ["O", 0.89, 0.0728, 0.5833], ["O", 0.7738, 0.4985, 0.654], ["O", 0.632, 0.1271, 0.4497], ["Ga", 0.7137, 0.3445, 0.6628], ["O", 0.2617, 0.723, 0.8354], ["Hf", 0.6695, 0.0323, 0.5673], ["Hf", 0.2915, 0.9098, 0.6952], ["O", 0.2183, 0.9455, 0.4719], ["O", 0.7209, 0.2443, 0.8861], ["O", 0.0991, 0.8925, 0.6948], ["O", 0.2775, 0.7622, 0.6649], ["O", 0.6816, 0.8393, 0.7869], ["O", 0.3666, 0.8857, 0.9874], ["Hf", 0.5746, 0.1853, 0.9075], ["Hf", 0.6382, 0.6357, 0.9162], ["O", 0.5458, 0.0219, 0.8903], ["O", 0.5055, 0.5225, 0.8952], ["Hf", 0.6134, 0.5498, 0.6899], ["Ga", 0.4153, 0.3113, 0.6632], ["O", 0.2066, 0.0575, 0.9668], ["O", 0.75, 0.1907, 0.7502], ["O", 0.4499, 0.6667, 0.7876], ["O", 0.1421, 0.6268, 0.9871], ["Hf", 0.5885, 0.9247, 0.8424], ["O", 0.1019, 0.6232, 0.686], ["O", 0.0534, 0.5831, 0.8971], ["O", 0.213, 0.2152, 0.4843], ["O", 0.9996, 0.2584, 0.541], ["O", 0.027, 0.1511, 0.6416], ["O", 0.6799, 0.5353, 0.9669], ["O", 0.8293, 0.6368, 0.8124], ["O", 0.2161, 0.9669, 0.6313], ["Hf", 0.3735, 0.4237, 0.9194], ["Hf", 0.4156, 0.6296, 0.8521], ["O", 0.5544, 0.7407, 0.8665], ["Hf", 0.3181, 0.2918, 0.8375], ["O", 0.8817, 0.9776, 0.7765], ["O", 0.4306, 0.9735, 0.6599], ["Hf", 0.8986, 0.5975, 0.8711], ["O", 0.0272, 0.0101, 0.5318], ["O", 0.729, 0.6762, 0.473], ["O", 0.4982, 0.9973, 0.5702], ["Hf", 0.9122, 0.2507, 0.7255], ["O", 0.9568, 0.4967, 0.4836], ["O", 0.8869, 0.8641, 0.4513], ["O", 0.4329, 0.8475, 0.7328], ["O", 0.0199, 0.4262, 0.6126], ["O", 0.0161, 0.3655, 0.6898], ["Ga", 0.795, 0.8167, 0.6463], ["O", 0.4056, 0.911, 0.8194], ["O", 0.6831, 0.0808, 0.6266], ["O", 0.6169, 0.067, 0.8056], ["O", 0.2518, 0.0222, 0.5509], ["O", 0.7428, 0.5104, 0.8843], ["Hf", 0.3565, 0.0567, 0.6032], ["O", 0.0239, 0.803, 0.9453], ["Hf", 0.8816, 0.8811, 0.9099], ["O", 0.5611, 0.3979, 0.6544], ["O", 0.7854, 0.9521, 0.9573], ["O", 0.5437, 0.7359, 0.9554], ["Ga", 0.8614, 0.0876, 0.6394], ["O", 0.0807, 0.5499, 0.7991], ["Hf", 0.8981, 0.8687, 0.5523], ["O", 0.1345, 0.6323, 0.4525], ["O", 0.4614, 0.2831, 0.8756], ["Ga", 0.7093, 0.3454, 0.5134], ["O", 0.8116, 0.2654, 0.4746], ["Ga", 0.2173, 0.6364, 0.561], ["O", 0.9719, 0.7795, 0.86], ["O", 0.3038, 0.7628, 0.5518], ["Hf", 0.0925, 0.0532, 0.5909], ["O", 0.7694, 0.9046, 0.8596], ["O", 0.6281, 0.1273, 0.9766], ["Ga", 0.7598, 0.3702, 0.8551], ["Hf", 0.6024, 0.7983, 0.7326], ["O", 0.373, 0.4675, 0.8208], ["O", 0.9881, 0.784, 0.7679], ["Hf", 0.7943, 0.5125, 0.7674], ["O", 0.7153, 0.2009, 0.5438], ["Ga", 0.3909, 0.5217, 0.7664], ["O", 0.7835, 0.9797, 0.5205], ["O", 0.8677, 0.3843, 0.987], ["O", 0.3871, 0.3584, 0.4557], ["Hf", 0.8584, 0.8208, 0.8099], ["Ga", 0.0371, 0.3976, 0.8095], ["O", 0.5962, 0.4356, 0.4886], ["O", 0.0279, 0.8771, 0.5964], ["Hf", 0.1512, 0.0553, 0.9094], ["O", 0.0456, 0.144, 0.741], ["O", 0.2607, 0.5496, 0.7336], ["O", 0.4558, 0.1837, 0.631], ["O", 0.7564, 0.8656, 0.5914], ["Hf", 0.5683, 0.0737, 0.6726], ["Hf", 0.1337, 0.3001, 0.6432], ["O", 0.3475, 0.754, 0.4696], ["O", 0.1304, 0.9694, 0.8094], ["Ga", 0.347, 0.7955, 0.7819]]}, "structure_after_r2scan": {"lattice_angstrom": [[11.229, 0.0, 0.0], [0.0, 11.229, 0.0], [0.0, 0.0, 32.57]], "sites_fractional": [["Ge", 0.9773, 0.9762, 0.4244], ["Ge", 0.2675, 0.263, 0.4346], ["Ge", 0.031, 0.5286, 0.4336], ["Ge", 0.2522, 0.7245, 0.4286], ["Ge", 0.5272, 0.0121, 0.4338], ["Ge", 0.741, 0.2205, 0.4234], ["Ge", 0.5088, 0.4446, 0.4382], ["Ge", 0.7783, 0.7615, 0.4283], ["Ge", 0.3747, 0.1166, 0.3916], ["Ge", 0.39, 0.601, 0.3915], ["Ge", 0.8736, 0.11, 0.3801], ["Ge", 0.8863, 0.6222, 0.3858], ["Si", 0.1329, 0.3775, 0.3914], ["Si", 0.1387, 0.874, 0.3905], ["Si", 0.6355, 0.3684, 0.3851], ["Si", 0.6299, 0.872, 0.3895], ["Si", 0.2507, 0.9996, 0.3463], ["Si", 0.2524, 0.4963, 0.3462], ["Si", 0.741, 0.9913, 0.3424], ["Si", 0.7529, 0.5008, 0.3451], ["Ge", 0.005, 0.2545, 0.3462], ["Ge", 0.0092, 0.7566, 0.345], ["Ge", 0.4981, 0.2466, 0.3459], ["Ge", 0.5007, 0.7457, 0.3477], ["Ge", 0.1264, 0.1236, 0.3017], ["Ge", 0.3736, 0.3764, 0.3017], ["Ge", 0.1264, 0.6236, 0.3017], ["Ge", 0.3736, 0.8764, 0.3017], ["Ge", 0.6264, 0.1236, 0.3017], ["Ge", 0.8736, 0.3764, 0.3017], ["Ge", 0.6264, 0.6236, 0.3017], ["Ge", 0.8736, 0.8764, 0.3017], ["Ge", 0.0014, 0.9986, 0.2576], ["Ge", 0.2486, 0.2514, 0.2576], ["Ge", 0.0014, 0.4986, 0.2576], ["Ge", 0.2486, 0.7514, 0.2576], ["Ge", 0.5014, 0.9986, 0.2576], ["Ge", 0.7486, 0.2514, 0.2576], ["Ge", 0.5014, 0.4986, 0.2576], ["Ge", 0.7486, 0.7514, 0.2576], ["Ge", 0.3736, 0.1236, 0.2145], ["Ge", 0.3736, 0.6236, 0.2145], ["Ge", 0.8736, 0.1236, 0.2145], ["Ge", 0.8736, 0.6236, 0.2145], ["Si", 0.1264, 0.3764, 0.2145], ["Si", 0.1264, 0.8764, 0.2145], ["Si", 0.6264, 0.3764, 0.2145], ["Si", 0.6264, 0.8764, 0.2145], ["Si", 0.2486, 0.9986, 0.1724], ["Si", 0.2486, 0.4986, 0.1724], ["Si", 0.7486, 0.9986, 0.1724], ["Si", 0.7486, 0.4986, 0.1724], ["Ge", 0.0014, 0.2514, 0.1724], ["Ge", 0.0014, 0.7514, 0.1724], ["Ge", 0.5014, 0.2514, 0.1724], ["Ge", 0.5014, 0.7514, 0.1724], ["Ge", 0.1264, 0.1236, 0.1293], ["Ge", 0.3736, 0.3764, 0.1293], ["Ge", 0.1264, 0.6236, 0.1293], ["Ge", 0.3736, 0.8764, 0.1293], ["Ge", 0.6264, 0.1236, 0.1293], ["Ge", 0.8736, 0.3764, 0.1293], ["Ge", 0.6264, 0.6236, 0.1293], ["Ge", 0.8736, 0.8764, 0.1293], ["Ge", 0.9967, 0.001, 0.083], ["Ge", 0.2437, 0.2576, 0.084], ["Ge", 0.9868, 0.5113, 0.0856], ["Ge", 0.2455, 0.7556, 0.0861], ["Ge", 0.496, 0.0057, 0.0857], ["Ge", 0.7488, 0.2516, 0.0852], ["Ge", 0.4969, 0.5029, 0.0845], ["Ge", 0.7451, 0.7576, 0.0821], ["Ge", 0.367, 0.1259, 0.0411], ["Ge", 0.3701, 0.6337, 0.0422], ["Ge", 0.8595, 0.1163, 0.0376], ["Ge", 0.8658, 0.629, 0.0358], ["Si", 0.1193, 0.3951, 0.0445], ["Si", 0.1267, 0.8796, 0.0413], ["Si", 0.627, 0.3776, 0.0437], ["Si", 0.6173, 0.8891, 0.0404], ["Si", 0.2626, 0.9853, 0.9996], ["Si", 0.227, 0.5302, 0.0028], ["Si", 0.7129, 0.0178, 0.9923], ["Si", 0.7531, 0.4796, 0.9984], ["Ge", 0.9629, 0.2893, 0.0096], ["Ge", 0.0242, 0.74, 0.9954], ["Ge", 0.5178, 0.2363, 0.0017], ["Ge", 0.4731, 0.7824, 0.9993], ["O", 0.4946, 0.9685, 0.484], ["Hf", 0.8749, 0.1325, 0.5144], ["Ga", 0.7016, 0.033, 0.7651], ["O", 0.8991, 0.4117, 0.8466], ["Ga", 0.83, 0.5932, 0.5026], ["O", 0.159, 0.6446, 0.6126], ["O", 0.4724, 0.4354, 0.737], ["O", 0.8912, 0.565, 0.7237], ["Hf", 0.1476, 0.6938, 0.9059], ["O", 0.8988, 0.7007, 0.6409], ["O", 0.2244, 0.351, 0.8895], ["O", 0.8931, 0.3619, 0.7674], ["O", 0.2898, 0.5887, 0.9079], ["O", 0.7843, 0.706, 0.9092], ["Hf", 0.5554, 0.2868, 0.7594], ["O", 0.2292, 0.0209, 0.7397], ["O", 0.2689, 0.4149, 0.6452], ["O", 0.1401, 0.5079, 0.5391], ["Hf", 0.212, 0.1923, 0.7484], ["O", 0.804, 0.455, 0.5362], ["O", 0.9903, 0.0928, 0.4624], ["O", 0.2304, 0.1157, 0.8601], ["Hf", 0.3406, 0.8978, 0.5085], ["O", 0.1909, 0.8869, 0.897], ["O", 0.6592, 0.3884, 0.8011], ["O", 0.6283, 0.9756, 0.7139], ["O", 0.969, 0.0189, 0.9007], ["O", 0.3701, 0.2369, 0.7786], ["Ga", 0.2225, 0.8904, 0.8401], ["O", 0.6504, 0.7389, 0.6714], ["Ga", 0.1414, 0.0772, 0.4948], ["O", 0.7762, 0.2093, 0.6694], ["O", 0.908, 0.6999, 0.5352], ["O", 0.1405, 0.291, 0.798], ["O", 0.8349, 0.9444, 0.6625], ["O", 0.3007, 0.4379, 0.9755], ["O", 0.4747, 0.2847, 0.9516], ["Hf", 0.9227, 0.5255, 0.6628], ["Hf", 0.9909, 0.423, 0.5465], ["Hf", 0.2594, 0.5836, 0.6685], ["O", 0.1832, 0.7862, 0.7547], ["O", 0.6388, 0.6239, 0.7403], ["Hf", 0.0665, 0.6414, 0.7476], ["O", 0.4313, 0.6119, 0.6761], ["Hf", 0.0433, 0.9448, 0.7541], ["O", 0.2364, 0.2443, 0.6917], ["O", 0.6859, 0.3962, 0.7192], ["Hf", 0.0686, 0.7816, 0.6438], ["O", 0.1963, 0.1948, 0.6022], ["O", 0.5035, 0.2139, 0.7037], ["O", 0.8719, 0.0698, 0.5791], ["O", 0.7489, 0.493, 0.6507], ["O", 0.6262, 0.1321, 0.445], ["Ga", 0.6881, 0.3416, 0.663], ["O", 0.2289, 0.7203, 0.8483], ["Hf", 0.6464, 0.0248, 0.5596], ["Hf", 0.2691, 0.9204, 0.6883], ["O", 0.2242, 0.9614, 0.4691], ["O", 0.7004, 0.2366, 0.8812], ["O", 0.078, 0.8949, 0.6926], ["O", 0.2498, 0.7634, 0.6668], ["O", 0.6559, 0.8368, 0.7828], ["O", 0.3577, 0.8871, 0.9831], ["Hf", 0.5579, 0.1779, 0.9056], ["Hf", 0.6191, 0.6301, 0.9133], ["O", 0.5224, 0.0157, 0.8884], ["O", 0.489, 0.5146, 0.8917], ["Hf", 0.5875, 0.5501, 0.6861], ["Ga", 0.3941, 0.3105, 0.663], ["O", 0.197, 0.0603, 0.9636], ["O", 0.7216, 0.1899, 0.7495], ["O", 0.4099, 0.6584, 0.7881], ["O", 0.1459, 0.6329, 0.978], ["Hf", 0.5583, 0.9176, 0.8407], ["O", 0.0747, 0.6192, 0.6832], ["O", 0.0314, 0.5757, 0.8949], ["O", 0.2014, 0.2232, 0.4809], ["O", 0.9921, 0.2506, 0.5395], ["O", 0.0001, 0.1485, 0.6386], ["O", 0.671, 0.529, 0.9631], ["O", 0.8035, 0.6342, 0.8084], ["O", 0.2016, 0.9747, 0.6293], ["Hf", 0.3618, 0.4129, 0.9189], ["Hf", 0.3872, 0.6231, 0.8525], ["O", 0.529, 0.7349, 0.8643], ["Hf", 0.2899, 0.2758, 0.8396], ["O", 0.8561, 0.9767, 0.7737], ["O", 0.4167, 0.9779, 0.6553], ["Hf", 0.8785, 0.5967, 0.867], ["O", 0.0137, 0.0036, 0.529], ["O", 0.7283, 0.6755, 0.4703], ["O", 0.4706, 0.9925, 0.5639], ["Hf", 0.8857, 0.2402, 0.7248], ["O", 0.9546, 0.4954, 0.4807], ["O", 0.8887, 0.8632, 0.4487], ["O", 0.4159, 0.8447, 0.726], ["O", 0.0042, 0.4243, 0.6108], ["O", 0.9805, 0.3561, 0.687], ["Ga", 0.7706, 0.8114, 0.6399], ["O", 0.3753, 0.8948, 0.817], ["O", 0.6579, 0.0747, 0.6186], ["O", 0.5837, 0.059, 0.8025], ["O", 0.2328, 0.0347, 0.5477], ["O", 0.723, 0.5091, 0.8798], ["Hf", 0.3383, 0.0637, 0.5999], ["O", 0.007, 0.7906, 0.9438], ["Hf", 0.8599, 0.8772, 0.9049], ["O", 0.5369, 0.3973, 0.6522], ["O", 0.7699, 0.9474, 0.9545], ["O", 0.5288, 0.7316, 0.9532], ["Ga", 0.8356, 0.0845, 0.6348], ["O", 0.0544, 0.5451, 0.7962], ["Hf", 0.8859, 0.867, 0.5488], ["O", 0.133, 0.6386, 0.4508], ["O", 0.442, 0.2729, 0.874], ["Ga", 0.7003, 0.3429, 0.5102], ["O", 0.8064, 0.2653, 0.472], ["Ga", 0.1961, 0.6442, 0.5583], ["O", 0.9385, 0.7777, 0.856], ["O", 0.2776, 0.7724, 0.5468], ["Hf", 0.0716, 0.055, 0.5885], ["O", 0.7407, 0.9029, 0.8568], ["O", 0.6199, 0.1238, 0.9748], ["Ga", 0.7365, 0.3672, 0.8522], ["Hf", 0.5875, 0.802, 0.7268], ["O", 0.3409, 0.4613, 0.8216], ["O", 0.9575, 0.7804, 0.7625], ["Hf", 0.7657, 0.5093, 0.7647], ["O", 0.6985, 0.1953, 0.5383], ["Ga", 0.3574, 0.5113, 0.7671], ["O", 0.7722, 0.9767, 0.5155], ["O", 0.8593, 0.3851, 0.9847], ["O", 0.3846, 0.3575, 0.4516], ["Hf", 0.8314, 0.8182, 0.8065], ["Ga", 0.0131, 0.3916, 0.8065], ["O", 0.5927, 0.4379, 0.4846], ["O", 0.0109, 0.8775, 0.5952], ["Hf", 0.137, 0.049, 0.9059], ["O", 0.0239, 0.1383, 0.7399], ["O", 0.2345, 0.5459, 0.731], ["O", 0.4363, 0.1894, 0.6274], ["O", 0.7357, 0.8608, 0.5847], ["Hf", 0.5543, 0.0782, 0.6682], ["Hf", 0.11, 0.2962, 0.6434], ["O", 0.3509, 0.7664, 0.4671], ["O", 0.1012, 0.9517, 0.8105], ["Ga", 0.3358, 0.7963, 0.7726]]}, "definitions": "The barrier for holes is the channel's valence edge less the insulator's, and that for electrons is the insulator's conduction edge less the channel's. By our own rule, the glass's valence edge passes over one filled level for every 20 anions, which in oxides usually puts it 0.2 to 0.7 eV under the highest, and with nitrogen can put it further. Its conduction edge passes over up to as many empty levels that are spread over fewer than ten atoms.", "run_times": ["r²SCAN and HSE06 on the channel's crystal in our DFT code (8 atoms): 227 s on 16 vCPUs (AMD EPYC).", "melt, quench and vibrations of the glass with PET-MAD, 6 runs (114 atoms): 1,248 to 3,515 s each on 4 vCPUs (AMD EPYC, Intel Xeon).", "r²SCAN relaxation of the glass in our DFT code, 6 runs (114 atoms): 141 to 385 s each on 16 vCPUs (AMD EPYC).", "levels of the glass in our DFT code, once with HSE06 and twice with dielectric-dependent PBE0, 6 runs (114 atoms): 635 to 1,113 s each on 16 vCPUs (AMD EPYC, Intel Xeon).", "melt and quench of the insulator on the channel with PET-MAD, 10 runs (235 atoms): 595 to 1,484 s each on 16 vCPUs (AMD EPYC, Intel Xeon).", "r²SCAN relaxation of the stack in our DFT code, 10 runs (235 atoms): 213 to 1,477 s each on 16 vCPUs (AMD EPYC, Intel Xeon)."]}